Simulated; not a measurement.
{"formula": "BiMnO(PO4)", "space_group": "P2_1/c", "property": "dielectric response", "method": {"name": "r²SCAN+U (U = 1.7 eV on Mn) finite displacements for the vibrations and the Born charges, by forces and Berry phases, and HSE06 perturbation theory for the electronic permittivity, at 0 K, in its magnetic order", "program": "dft", "known_error": "In our tests of this method on magnetic insulators in which HSE06 gave a value, most of them with a U, the electronic permittivity was typically 5% from the measured one (12 crystals, whose mean errors reached 10%), and the static one typically 7% (15, many measured at room temperature, whose mean errors reached 21%)."}, "notes": ["The indices and the reflectance, at normal incidence, hold well below the gap and above the vibrations, and the polarisability is by Clausius and Mossotti's relation. A single permittivity is a mean over directions, and the single index and the reflectance follow from the mean electronic permittivity. The principal indices are listed lowest first, and the birefringence is their spread.", "Tensors have x along a and y in the plane of a and b, and a Born tensor is that of the atom at its site's listed position, with a row for each direction of the field. An element's sites are numbered in the structure's order.", "The listed frequencies are harmonic, at Γ and transverse, with each degenerate set given once. Stability away from Γ wasn't calculated.", "The values leave out spin–orbit coupling.", "The remaining notes are on the crystal's structure and ground state.", "In our tests on oxides of divalent Mn or Ni, the gap in r²SCAN with a U was mostly too narrow, by up to 1.8 eV.", "With spin–orbit coupling a gap in r²SCAN+U is usually too narrow, so it needn't be nearer the real one than the gap without.", "r²SCAN+U can choose the wrong magnetic order, or give one to a crystal that really has none."], "caution": "Some of these results are doubtful; see the notes after them.", "values": {"static_permittivity": 14.2, "electronic_permittivity": 3.56, "ionic_permittivity": 10.6, "refractive_index": 1.89, "principal_refractive_indices": [1.843, 1.905, 1.909], "birefringence": 0.066, "reflectance_below_the_gap": 0.094, "electronic_polarisability_Å3_per_formula_unit": 11.8, "static_permittivity_tensor": [[12.5, 0, -2.5], [0, 18.0, 0], [-2.5, 0, 12.0]], "electronic_permittivity_tensor": [[3.49, 0, -0.11], [0, 3.64, 0], [-0.11, 0, 3.54]], "born_charges_e": [{"site": "Bi", "mean": 3.97, "tensor": [[3.67, -0.39, -0.49], [-0.76, 4.41, -0.08], [-0.42, -0.14, 3.82]]}, {"site": "Mn", "mean": 2.53, "tensor": [[2.93, 0.23, 0.32], [0.16, 2.23, -0.03], [0.21, -0.07, 2.43]]}, {"site": "P", "mean": 3.76, "tensor": [[2.77, -0.1, -0.57], [-0.37, 4.36, 0.11], [-0.51, -0.16, 4.16]]}, {"site": "O1", "mean": -1.91, "tensor": [[-1.94, 0.11, -0.42], [0, -2.03, -0.21], [-0.42, -0.07, -1.77]]}, {"site": "O2", "mean": -2.1, "tensor": [[-2.35, 0.08, 0.44], [-0.08, -1.71, -0.61], [0.28, -0.68, -2.25]]}, {"site": "O3", "mean": -2.09, "tensor": [[-1.66, 0.19, 0.6], [0.32, -2.35, -1.03], [0.62, -1.19, -2.27]]}, {"site": "O4", "mean": -2.1, "tensor": [[-2.0, 0.01, 0.53], [-0.03, -1.7, 0.8], [0.65, 0.82, -2.62]]}, {"site": "O5", "mean": -2.05, "tensor": [[-1.43, 0.24, -0.41], [0.13, -3.22, 0], [-0.42, 0.02, -1.52]]}], "infrared_active_frequencies_cm-1": [44, 58, 95, 97, 116, 117, 120, 129, 149, 160, 169, 169, 186, 196, 198, 208, 209, 222, 243, 265, 268, 324, 336, 380, 392, 417, 422, 436, 440, 513, 514, 534, 545, 562, 562, 577, 592, 945, 953, 988, 996, 1009, 1018, 1039, 1049], "permittivity_that_each_adds": [0.19, 0.4, 0.11, 0.04, 0.46, 1.24, 0.79, 1.66, 0.35, 0.04, 0.35, 0.4, 0.22, 0.0, 0.67, 0.41, 0.12, 0.68, 0.0, 0.54, 0.01, 0.12, 0.36, 0.17, 0.01, 0.08, 0.06, 0.01, 0.18, 0.07, 0.16, 0.04, 0.08, 0.07, 0.01, 0.03, 0.02, 0.01, 0.0, 0.06, 0.08, 0.13, 0.12, 0.07, 0.03], "other_optical_frequencies_cm-1": [71, 71, 80, 85, 87, 113, 116, 121, 133, 136, 137, 165, 167, 181, 189, 190, 190, 203, 217, 217, 246, 254, 273, 274, 305, 309, 391, 405, 419, 431, 454, 458, 531, 540, 556, 559, 567, 584, 590, 594, 948, 949, 982, 990, 999, 1011, 1020, 1101], "highest_polar_longitudinal_frequency_cm-1": 1112}, "structure": {"cell": {"a": 5.37, "b": 11.371, "c": 7.634, "beta": 112.29}, "sites": [["Bi", "4e", 0.0643, 0.0969, 0.1861], ["Mn", "4e", 0.4432, 0.0896, 0.8119], ["P", "4e", 0.1867, 0.6501, 0.9795], ["O", "4e", 0.1198, 0.172, 0.5991], ["O", "4e", 0.2347, 0.0232, 0.9852], ["O", "4e", 0.27, 0.5783, 0.838], ["O", "4e", 0.2709, 0.5823, 0.1677], ["O", "4e", 0.3179, 0.727, 0.5078]], "relaxed_in": "r²SCAN+U (U = 1.7 eV on Mn)", "starting_structure": "a measured one from the Crystallography Open Database"}, "ground_state": {"method": "r²SCAN+U", "program": "dft", "energy_above_hull_meV_per_atom": 0, "magnetic_order": "antiferromagnetic"}, "notes_on_the_results": {"notes": ["Perturbation theory here doesn't take r²SCAN with spin, so the electronic permittivity is HSE06's, on the same structure. The field's k-mesh was a little too coarse. So HSE06's response is corrected by half of the change that PBEsol+U shows from that mesh to a converged one, since HSE06's electronic permittivity changed by about that share in our tests. Uncorrected, the mean electronic permittivity is 3.53.", "Of the 10.6 that the ions add to the mean permittivity, 1.66 comes from the vibration at 129 cm⁻¹ (kinetic energy 42% O, 28% Bi, 16% Mn and 13% P) and 1.24 from that at 117 cm⁻¹ (34% O, 28% Mn, 27% Bi and 12% P). The lowest vibration that adds 0.1 or more is at 44 cm⁻¹ (67% Bi, 16% Mn and 13% O), and adds 0.19. The polar vibrations' mean frequency, weighted by what each adds and taken over inverse squares, is 130 cm⁻¹.", "The lowest optical vibration's kinetic energy is 67% Bi, 16% Mn and 13% O, and the highest one's 57% O and 43% P.", "The structure's symmetry forbids piezoelectricity.", "For comparison, the crystal was relaxed again and calculated wholly in PBEsol, with a U of 3.9 eV on Mn. Its volume there is the same. That gives a mean electronic permittivity of 3.98 and a static one of 14.2, with the lowest vibration at 44 cm⁻¹. That relaxation, and any run in PBEsol with phonons or Berry phases, count in this record's times, but not in its values.", "The remaining notes are on the crystal's structure and ground state.", "The ground state's band edges weren't searched for again with spin–orbit coupling, so its gap with that may be too wide."]}, "run_times": {"this_property": ["r²SCAN+U finite-difference Γ-point phonons with their ground state (64 atoms, 12 k-points, spin-polarised): 2.3 h on 16 vCPUs (AMD EPYC).", "r²SCAN+U single point with Berry-phase polarisation, 49 runs (64 atoms, 18 k-points, spin-polarised): 3.9 to 17 min each on 16 vCPUs, summing to 7.4 h.", "HSE06 single point (64 atoms, 4 k-points, spin-polarised): 74 s on 16 vCPUs (AMD EPYC).", "HSE06 DFPT permittivity and Born charges with their ground state (64 atoms, 4 k-points, spin-polarised): 66 min on 32 vCPUs (AMD EPYC).", "PBEsol+U single point, 3 runs (64 atoms, spin-polarised): from 18 s (12 k-points) to 46 s (48 k-points) on 16 vCPUs (AMD EPYC), summing to 99 s.", "PBEsol+U single point with band energies, 4 runs (64 atoms, 48 k-points, spin-polarised): from 50 s (bands at 15 k-points) to 2.0 min (bands at 59 k-points) on 16 vCPUs (AMD EPYC), summing to 5.8 min.", "PBEsol+U DFPT permittivity and Born charges with their ground state (64 atoms, 4 k-points, spin-polarised): 10 min on 16 vCPUs (AMD EPYC).", "PBEsol+U DFPT permittivity and Born charges with their ground state (64 atoms, 12 k-points, 48-point k-mesh for the field's response in a reduced basis, spin-polarised): 18 min on 32 vCPUs (AMD EPYC).", "PBEsol+U relaxation (64 atoms, 12 k-points, spin-polarised, 7 steps): 35 s on 16 vCPUs (AMD EPYC).", "PBEsol+U DFPT Γ-point phonons, permittivity and Born charges with their ground state (64 atoms, 12 k-points, 48-point k-mesh for the field's response in a reduced basis, spin-polarised): 1.7 h on 32 vCPUs (AMD EPYC).", "Together these used 259 vCPU-hours."]}}